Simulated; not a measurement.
{"material": "amorphous Zr₀.₉Si₀.₁O₂ on Ga₂AsP", "family": "amorphous insulators on silicon, germanium and other cubic channels", "design": {"channel": "Ga2AsP", "host": "Zr", "guest": "Si", "share": 0.1, "nitrogen": 0}, "what": "one cell of amorphous Zr₀.₉Si₀.₁O₂", "formula": "Zr30O66Si3", "method": "Quenched from the melt with the learned potential PET-MAD, which also gave the vibrations, and relaxed with its cell in r²SCAN (our DFT code). The gap with vibrations is from one snapshot, so its difference from the gap at rest is noisy. A gap is at Γ. It passes over one filled level for every 20 anions, and up to as many empty ones that are spread over fewer than ten atoms. The optical permittivity is from r²SCAN in VASP.", "check_against_measurements": {"summary": "This method failed its check, against internal photoemission from one group on 12 channels and photoemission from seven groups on silicon. Between channels, a change in the insulator's conduction edge over the channel's valence edge was 0.68 eV off (root mean square), where 0.5 was allowed and predicting no change gives 0.70. A change of insulator was 0.69 eV off for electrons, against 0.64, and 0.87 for holes, against 0.92. Without silica, both were about twice as far off as predicting no change. Against internal photoemission, the conduction edges of insulators other than silica lay 0.5 eV too low on silicon, on average, and 0.5 eV too high on germanium. Barriers for holes were 0.7 eV too high on average, and Al₂O₃'s and HfO₂'s on silicon 0.9 to 2.3 eV too high. Nine of the alloy channels weren't compared, SiGe among them. The channel's gap, which the barrier for electrons subtracts, is unchecked, as are the density, the permittivity and the bonds.", "properties": {}}, "caveats": ["By our own rule, a cell is partly crystallised if its cations' strongest Bragg peak is over half a perfect crystal's. Glassy ones have 0.15 to 0.4 of it, and some lie between.", "The hybrid's gaps of these glasses can miss those of real films by about 2 eV either way. Silica's is 9.9 eV against a measured 8.9 (Afanas'ev and Stesmans, 2000)."], "quench_ps": 14.1, "partly_crystallised": false, "density_g_cm3": 5.121, "optical_permittivity_zz": 4.469, "gap_ev": {"r2scan": 4.312, "hse06": 5.397, "dielectric_dependent_pbe0": 5.915, "dielectric_dependent_pbe0_with_vibrations": 5.496}, "cations": {"Si": {"anions_around": 4.0, "median_bond_angstrom": 1.628}, "Zr": {"anions_around": 6.567, "median_bond_angstrom": 2.127}}, "largest_force_left_ev_angstrom": 0.024, "structure_from_learned_potential": {"lattice_angstrom": [[10.824, 0.0, 0.0], [0.0, 10.824, 0.0], [0.0, 0.0, 10.824]], "sites_fractional": [["O", 0.3412, 0.9163, 0.0536], ["O", 0.1776, 0.5733, 0.8032], ["O", 0.027, 0.4434, 0.3373], ["Si", 0.822, 0.4144, 0.1559], ["Zr", 0.9412, 0.2861, 0.3968], ["O", 0.8866, 0.5466, 0.146], ["Zr", 0.1362, 0.9242, 0.4739], ["Zr", 0.6558, 0.2105, 0.6835], ["O", 0.7214, 0.3945, 0.7176], ["O", 0.6014, 0.3466, 0.4987], ["Zr", 0.7369, 0.1563, 0.001], ["O", 0.7466, 0.3769, 0.0303], ["O", 0.4793, 0.4569, 0.788], ["Zr", 0.1152, 0.3992, 0.8253], ["O", 0.8606, 0.4656, 0.5172], ["O", 0.8262, 0.6659, 0.3696], ["O", 0.3581, 0.5117, 0.4543], ["Zr", 0.9544, 0.0859, 0.7416], ["O", 0.4068, 0.1588, 0.0292], ["O", 0.8809, 0.0511, 0.0555], ["Zr", 0.5491, 0.7115, 0.6901], ["Zr", 0.0055, 0.6298, 0.4081], ["O", 0.9628, 0.9818, 0.3917], ["O", 0.0823, 0.0482, 0.6062], ["O", 0.1062, 0.8757, 0.07], ["O", 0.7381, 0.7397, 0.619], ["O", 0.0641, 0.1788, 0.2942], ["O", 0.4974, 0.3804, 0.2462], ["Zr", 0.2255, 0.1806, 0.6298], ["O", 0.3677, 0.6322, 0.6779], ["Zr", 0.1062, 0.2787, 0.1373], ["O", 0.1018, 0.6793, 0.2553], ["Zr", 0.188, 0.6966, 0.6532], ["O", 0.3577, 0.6396, 0.2461], ["Si", 0.7547, 0.8598, 0.7026], ["Zr", 0.621, 0.8211, 0.9438], ["Zr", 0.2114, 0.9646, 0.9134], ["O", 0.5069, 0.5311, 0.013], ["O", 0.7593, 0.7458, 0.0432], ["Zr", 0.9214, 0.8505, 0.9924], ["O", 0.0724, 0.222, 0.7731], ["O", 0.3075, 0.3981, 0.9649], ["Zr", 0.4921, 0.0303, 0.1282], ["Zr", 0.427, 0.6876, 0.4171], ["Zr", 0.0222, 0.0058, 0.2011], ["Zr", 0.2672, 0.7998, 0.1827], ["O", 0.6179, 0.0137, 0.9734], ["O", 0.2715, 0.3474, 0.7244], ["O", 0.7415, 0.4092, 0.2871], ["O", 0.7864, 0.1435, 0.8103], ["O", 0.4601, 0.7431, 0.8714], ["O", 0.5964, 0.2623, 0.8813], ["O", 0.6643, 0.6374, 0.8322], ["O", 0.9954, 0.688, 0.951], ["O", 0.9147, 0.2978, 0.1747], ["O", 0.5052, 0.8179, 0.534], ["Zr", 0.6985, 0.5382, 0.4295], ["Zr", 0.786, 0.0112, 0.4459], ["O", 0.8575, 0.2441, 0.5994], ["O", 0.9563, 0.4424, 0.7428], ["Zr", 0.5981, 0.2512, 0.3251], ["O", 0.0919, 0.2844, 0.5149], ["O", 0.0254, 0.972, 0.8637], ["O", 0.5598, 0.5748, 0.5511], ["O", 0.038, 0.7722, 0.538], ["O", 0.6397, 0.1659, 0.1579], ["O", 0.1339, 0.1194, 0.0633], ["O", 0.2361, 0.385, 0.2261], ["O", 0.3019, 0.0303, 0.524], ["O", 0.2152, 0.8334, 0.7808], ["O", 0.129, 0.5486, 0.5294], ["O", 0.4063, 0.8641, 0.3117], ["O", 0.6104, 0.8877, 0.7465], ["O", 0.0646, 0.4164, 0.0079], ["O", 0.4742, 0.1073, 0.3093], ["O", 0.8085, 0.8596, 0.8424], ["O", 0.6197, 0.0833, 0.5336], ["Zr", 0.4424, 0.4123, 0.5968], ["Zr", 0.2044, 0.4081, 0.4202], ["O", 0.8298, 0.9689, 0.6292], ["O", 0.7847, 0.1784, 0.3672], ["O", 0.1745, 0.9317, 0.2904], ["O", 0.8962, 0.8581, 0.1905], ["Zr", 0.4025, 0.2553, 0.8723], ["O", 0.5977, 0.6503, 0.318], ["Zr", 0.7226, 0.7736, 0.227], ["Zr", 0.3544, 0.5874, 0.8784], ["Zr", 0.4656, 0.9816, 0.4524], ["Si", 0.8568, 0.3908, 0.6488], ["O", 0.5709, 0.8469, 0.1267], ["O", 0.2646, 0.7734, 0.4926], ["O", 0.4733, 0.2311, 0.6839], ["O", 0.3274, 0.2868, 0.4998], ["Zr", 0.3849, 0.4804, 0.1477], ["O", 0.6754, 0.9149, 0.345], ["O", 0.2531, 0.6347, 0.0437], ["Zr", 0.0601, 0.5943, 0.0827], ["Zr", 0.6407, 0.4671, 0.8929], ["O", 0.2882, 0.1054, 0.8077]]}, "structure_after_r2scan": {"lattice_angstrom": [[11.1, 0.029, 0.039], [0.029, 10.516, -0.261], [0.039, -0.261, 10.776]], "sites_fractional": [["O", 0.3393, 0.9293, 0.0584], ["O", 0.1791, 0.5738, 0.8022], ["O", 0.0278, 0.4269, 0.3307], ["Si", 0.8206, 0.4295, 0.1598], ["Zr", 0.9378, 0.2861, 0.4181], ["O", 0.8996, 0.5581, 0.1659], ["Zr", 0.1406, 0.9145, 0.4689], ["Zr", 0.6519, 0.2124, 0.686], ["O", 0.7266, 0.4009, 0.7246], ["O", 0.5968, 0.333, 0.5146], ["Zr", 0.7518, 0.1656, 0.0052], ["O", 0.7273, 0.4206, 0.0443], ["O", 0.4742, 0.4528, 0.7874], ["Zr", 0.1175, 0.4009, 0.8316], ["O", 0.8635, 0.4673, 0.5264], ["O", 0.8338, 0.6863, 0.3778], ["O", 0.3537, 0.504, 0.4502], ["Zr", 0.9546, 0.0804, 0.7411], ["O", 0.4175, 0.1764, 0.0339], ["O", 0.879, 0.0441, 0.055], ["Zr", 0.5323, 0.7173, 0.6881], ["Zr", 0.007, 0.6238, 0.4003], ["O", 0.9658, 0.9718, 0.391], ["O", 0.0856, 0.0363, 0.6089], ["O", 0.1033, 0.8599, 0.067], ["O", 0.7279, 0.7243, 0.6046], ["O", 0.0327, 0.1789, 0.2839], ["O", 0.5021, 0.3867, 0.2477], ["Zr", 0.2244, 0.1726, 0.6333], ["O", 0.3635, 0.6257, 0.6788], ["Zr", 0.0871, 0.2815, 0.1391], ["O", 0.1098, 0.6861, 0.2652], ["Zr", 0.1854, 0.6902, 0.6505], ["O", 0.3621, 0.6346, 0.2396], ["Si", 0.7525, 0.8507, 0.6934], ["Zr", 0.6207, 0.8217, 0.9394], ["Zr", 0.2068, 0.9674, 0.9201], ["O", 0.4949, 0.5411, 0.0126], ["O", 0.7538, 0.7375, 0.0323], ["Zr", 0.9158, 0.8466, 0.9799], ["O", 0.0723, 0.2187, 0.7788], ["O", 0.3059, 0.4019, 0.9614], ["Zr", 0.5022, 0.0434, 0.1239], ["Zr", 0.4269, 0.6807, 0.4121], ["Zr", 0.0195, 0.9942, 0.2025], ["Zr", 0.277, 0.8052, 0.1812], ["O", 0.6265, 0.0192, 0.9734], ["O", 0.2708, 0.3442, 0.7256], ["O", 0.7554, 0.4184, 0.2992], ["O", 0.7914, 0.1455, 0.8115], ["O", 0.4542, 0.7556, 0.8703], ["O", 0.599, 0.2686, 0.8806], ["O", 0.649, 0.6429, 0.8214], ["O", 0.9832, 0.6764, 0.9398], ["O", 0.8948, 0.2975, 0.1242], ["O", 0.4996, 0.8213, 0.5339], ["Zr", 0.7116, 0.5743, 0.4552], ["Zr", 0.7898, 0.0051, 0.4437], ["O", 0.8668, 0.2444, 0.6058], ["O", 0.9607, 0.4473, 0.7519], ["Zr", 0.6112, 0.2671, 0.3263], ["O", 0.0953, 0.2705, 0.5139], ["O", 0.0227, 0.9675, 0.8625], ["O", 0.5484, 0.5742, 0.5468], ["O", 0.0423, 0.7663, 0.5392], ["O", 0.6474, 0.1777, 0.1568], ["O", 0.1265, 0.116, 0.0626], ["O", 0.2362, 0.3686, 0.2238], ["O", 0.302, 0.0241, 0.5217], ["O", 0.2148, 0.8302, 0.7845], ["O", 0.1259, 0.5388, 0.5232], ["O", 0.4068, 0.8637, 0.3167], ["O", 0.6151, 0.8902, 0.7414], ["O", 0.0746, 0.4299, 0.0163], ["O", 0.4925, 0.1131, 0.3137], ["O", 0.8079, 0.8447, 0.8302], ["O", 0.6315, 0.0707, 0.5437], ["Zr", 0.4355, 0.4085, 0.5962], ["Zr", 0.2065, 0.3935, 0.4167], ["O", 0.835, 0.9535, 0.6236], ["O", 0.7886, 0.1778, 0.3731], ["O", 0.1782, 0.9413, 0.2869], ["O", 0.8963, 0.8449, 0.1797], ["Zr", 0.4047, 0.256, 0.869], ["O", 0.6077, 0.6519, 0.3241], ["Zr", 0.7232, 0.7663, 0.218], ["Zr", 0.3513, 0.5943, 0.88], ["Zr", 0.4696, 0.989, 0.4542], ["Si", 0.8596, 0.396, 0.6606], ["O", 0.5704, 0.8489, 0.1227], ["O", 0.2658, 0.7635, 0.493], ["O", 0.4719, 0.2166, 0.6845], ["O", 0.3254, 0.2769, 0.5015], ["Zr", 0.3825, 0.4657, 0.1437], ["O", 0.6796, 0.9143, 0.3371], ["O", 0.2491, 0.6468, 0.0423], ["Zr", 0.0616, 0.6172, 0.0815], ["Zr", 0.6321, 0.4746, 0.8961], ["O", 0.2869, 0.1039, 0.814]]}, "run_times": ["r²SCAN and HSE06 on the channel's crystal in our DFT code (8 atoms): 49 s on 16 vCPUs (AMD EPYC).", "melt, quench and vibrations of the glass with PET-MAD, 6 runs (99 atoms): 1,009 to 1,249 s each on 4 vCPUs (Intel Xeon).", "r²SCAN relaxation of the glass in our DFT code, 6 runs (99 atoms): 98 to 351 s each on 16 vCPUs (AMD EPYC, Intel Xeon).", "levels of the glass in our DFT code, once with HSE06 and twice with dielectric-dependent PBE0, 6 runs (99 atoms): 183 to 368 s each on 16 vCPUs (AMD EPYC).", "melt and quench of the insulator on the channel with PET-MAD, 10 runs (220 atoms): 783 to 2,062 s each on 16 vCPUs (AMD EPYC, Intel Xeon).", "r²SCAN relaxation of the stack in our DFT code, 10 runs (220 atoms): 161 to 301 s each on 16 vCPUs (AMD EPYC)."]}